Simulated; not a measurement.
{"title": "HCl turning OH into H₂O, on TiN(111), with a full layer of O in the places of the next N, and H on one O in three", "sort": "an anion's removal by an acid", "process": "chemical etching, by neutral molecules or atoms in a vacuum, with no ions, light or solvent", "equation": "*Ti + *OH + HCl(g) → *Ti–Cl + H₂O(g)", "notation": "A star marks an atom that is bound to the rest of the solid, a dot a dangling bond, and (g) one molecule or atom in the gas.", "surface": "TiN(111), with a full layer of O in the places of the next N, and H on one O in three.", "molecules": ["HCl, hydrogen chloride"], "series": [{"series": "A molecule parts over two of the surface's atoms (the proton's relay: none; the surface: TiN(111), with a full layer of O in the places of the next N, and H on one O in three; the atoms to which its halves are drawn: Ti and OH)", "what_changes": "the etchant", "here": "HCl"}, {"series": "A molecule parts over two of the surface's atoms (the etchant: HCl; the proton's relay: none; the atoms to which its halves are drawn: a cation and OH)", "what_changes": "the surface and its site", "here": "TiN(111), with a full layer of O in the places of the next N, and H on one O in three; Ti and OH"}], "method": {"slab": "The slab was cut from the bulk crystal, with 7 atomic layers, of which 4 are Ti. The lowest 3 are held at the bulk's places. A held layer of O covers its back. For this record DFT relaxed all but the 48 held atoms of the slab's 112 (Ti₄₈N₃₆H₄O₂₄), in a periodic cell of 10.35 by 10.35 Å at 120° (0.93 nm²) that is 25 Å high.", "dft": "Plane-wave PAW DFT, with a cutoff of 540 eV (around which the plane waves fade out), a 3×3 mesh of k-points shifted from Γ by 0.5 and 0.5 of a step, Gaussian smearing of 0.2 eV and a dipole correction. Each gas is one molecule in a box, at the same cutoff. Structures were converged on r²SCAN+rVV10's own forces, to 0.03 eV/Å unless a doubt says otherwise, by our optimiser, in which a learned potential only chooses the next point. Each energy is then a single point with a search for lower electronic states, magnetic ones included. The values in rev-vdW-DF2 and RPBE are such single points on r²SCAN+rVV10's structures, and not those methods' own minima or saddles. RPBE has no dispersion term, so can put a state that dispersion binds, as it does a large adsorbed molecule, far too high.", "search": "Paths were searched with the potential PET-MAD (PET-MAD-S 1.6, learned from r²SCAN without spin), with D3(BJ) added. From 2 choices of reacting atoms it relaxed 152 poses with the bonds half made, tried to climb from 2 of them to saddles, and drove the bonds from 16 other starts, and found 5 paths, repeats included. The choices were of these sorts: over two bonded atoms; over two atoms that aren't bonded. 4 of the lowest paths were then tried in DFT. The record gives one that runs downhill from the gas if there is one, and otherwise the lowest, preferring those without side reactions. Each saddle has a negative curvature in DFT, and was followed down on both sides. A lower path, or another reaction altogether, may exist. Any barrier between the gas and the path's start wasn't searched for in DFT. Beside those counts, a second search from 22 new starts, with another learned potential, offered DFT one further path. The lowest product was also sought by a second search, from new starts.", "zero_point_terms": "They are harmonic, from the vibrations of 8 atoms at and around the reacting bonds, with all the others held.", "warnings": "The optimiser's points go through the program's interface for dynamics, which can warn of a trajectory's energy whenever the search jumps to an unrelated structure. A real change of electronic state at a given structure shows against its single point, and is then listed as a doubt."}, "known_errors": ["This sort of step hasn't been checked against measurements. Where 17 saddles from the same search were set against experiments, mostly for small molecules on silicon and metals, r²SCAN+rVV10's energy from the gas was off by 0.38 eV on average (70% of their mean size), and too low in 16. In a related check of 14 measured bonds of H, O, Cl and I atoms to metals, r²SCAN+rVV10 overbound by a mean 12% (28% in the four with a halogen), where RPBE erred by 5%.", "In a random 44 steps with a whole barrier, a harder search from another seed moved that by a mean 0.04 eV (3%), and lowered no highest saddle by over 0.05 eV, but in two it found only a barrier 0.3 or 0.5 eV (5 or 48%) higher. Of eight with a partial or stray path, it lowered one by 1.05 eV (75% of those barriers' mean). Of 11 with no barrier, it gave a saddle in one. ", "Energies are electronic ones, extrapolated to no smearing, with no zero-point, thermal or entropy terms and no spin–orbit coupling. They hold for this slab and coverage, and the slab's size wasn't varied for this case."], "doubts": ["The full, ordered layer is an idealised ending.", "Some of these results are doubtful; see the notes after them."], "reacting_bonds": {"mechanism_searched": "The molecule's Cl goes to Ti. Its H goes to OH, which leaves as H₂O.", "site_and_mechanism": "over two atoms that aren't bonded", "bonds_to_form": ["Ti73–Cl113", "O93–H114"], "bonds_to_break": ["Cl113–H114"], "bonds_free_to_break_or_stay": ["O93–Ti79", "O93–Ti82", "O93–Ti83"]}, "outcome": "One saddle was found on the path. The step's largest rise is from the path's start to the products apart.", "values": [{"quantity": "barrier", "definition": "The energy of the saddle less that of the path's start.", "eV": {"r²SCAN+rVV10": 2.3, "rev-vdW-DF2": 2.26, "RPBE": 2.14}, "agreement": "The slab's 2 methods with dispersion span 0.04 eV, or 2% of r²SCAN+rVV10's value.", "zero_point_term_to_add_eV": {"r²SCAN+rVV10": 0.11}}, {"quantity": "saddle's energy from the gas", "definition": "The energy of the saddle less that of the reactants apart. It's negative where the saddle lies below the gas's level.", "eV": {"r²SCAN+rVV10": 1.72, "rev-vdW-DF2": 1.73, "RPBE": 1.97}, "agreement": "The slab's 2 methods with dispersion agree on the sign, and span 0.01 eV, or 1% of r²SCAN+rVV10's value. RPBE, without dispersion, has the same sign as r²SCAN+rVV10.", "zero_point_term_to_add_eV": {"r²SCAN+rVV10": 0.14}}, {"quantity": "reverse barrier", "definition": "The energy of the saddle less that of the path's end.", "eV": {"r²SCAN+rVV10": 0.45, "rev-vdW-DF2": 0.48, "RPBE": 0.89}, "agreement": "The slab's 2 methods with dispersion span 0.03 eV, or 7% of r²SCAN+rVV10's value.", "zero_point_term_to_add_eV": {"r²SCAN+rVV10": -0.01}}, {"quantity": "largest rise", "definition": "Each method's own largest rise from one state to a later one, between the reactants and the products, among the states that it calculated. In r²SCAN+rVV10 it's from the path's start to the products apart. In r²SCAN+rVV10 its surface after the step lies 2.12 eV above the lowest product found, so a better way to the gas may need up to that much less.", "eV": {"r²SCAN+rVV10": 2.76, "rev-vdW-DF2": 2.61, "RPBE": 2.14}, "agreement": "The slab's 2 methods with dispersion span 0.15 eV, or 5% of r²SCAN+rVV10's value.", "zero_point_term_to_add_eV": {"r²SCAN+rVV10": 0.02}}, {"quantity": "adsorption energy", "definition": "The energy of the path's start less that of the reactants apart. It's negative where the gas binds, before it reacts. Only places near the reacting sites were searched.", "eV": {"r²SCAN+rVV10": -0.58, "rev-vdW-DF2": -0.53, "RPBE": -0.17}, "agreement": "The slab's 2 methods with dispersion agree on the sign, and span 0.05 eV, or 9% of r²SCAN+rVV10's value. RPBE, without dispersion, has the same sign as r²SCAN+rVV10.", "zero_point_term_to_add_eV": {"r²SCAN+rVV10": 0.03}}, {"quantity": "reaction energy", "definition": "The energy of the products apart less that of the reactants apart. It's negative where the step releases energy. The surface after was relaxed from this path's end, and may not be in its lowest form.", "eV": {"r²SCAN+rVV10": 2.18, "rev-vdW-DF2": 2.08, "RPBE": 1.26}, "agreement": "The slab's 2 methods with dispersion agree on the sign, and span 0.10 eV, or 5% of r²SCAN+rVV10's value. RPBE, without dispersion, has the same sign as r²SCAN+rVV10.", "zero_point_term_to_add_eV": {"r²SCAN+rVV10": 0.05}}, {"quantity": "reaction energy to the lowest product found", "definition": "The same equation's energy, to the lowest product of a separate search over sites and conformers, which a learned potential proposed and DFT relaxed. No path to that product was calculated. This case's series take this value. Its route or site: over two bonded atoms. In it Ti73 is bonded to O99, O98, N70, N72, N61 and Cl113; Ti76 is bonded to O90, O100, N63, N72, N64 and Cl113; Ti77 is bonded to O87, O91, N65, N61, N64 and Cl113; Cl113 is bonded to Ti73, Ti76 and Ti77.", "eV": {"r²SCAN+rVV10": 0.05, "rev-vdW-DF2": 0.05, "RPBE": 0.1}, "agreement": "The slab's 2 methods with dispersion agree on the sign, and span 0.00 eV. RPBE, without dispersion, has the same sign as r²SCAN+rVV10."}, {"quantity": "reaction energy before anything leaves", "definition": "The energy of the path's end less that of the reactants apart.", "eV": {"r²SCAN+rVV10": 1.27, "rev-vdW-DF2": 1.25, "RPBE": 1.08}, "agreement": "The slab's 2 methods with dispersion agree on the sign, and span 0.02 eV, or 2% of r²SCAN+rVV10's value. RPBE, without dispersion, has the same sign as r²SCAN+rVV10.", "zero_point_term_to_add_eV": {"r²SCAN+rVV10": 0.14}}, {"quantity": "desorption energy of what leaves", "definition": "The energy of the products apart less that of the path's end. It includes the surface's relaxation afterwards, and no barrier to it was searched for. In r²SCAN+rVV10 its surface after the step lies 2.12 eV above the lowest product found, so a better way to the gas may need up to that much less.", "eV": {"r²SCAN+rVV10": 0.9, "rev-vdW-DF2": 0.83, "RPBE": 0.18}, "agreement": "The slab's 2 methods with dispersion agree on the sign, and span 0.07 eV, or 8% of r²SCAN+rVV10's value. RPBE, without dispersion, has the same sign as r²SCAN+rVV10.", "zero_point_term_to_add_eV": {"r²SCAN+rVV10": -0.09}}], "rate_constants": {"about": "log₁₀ of rates in s⁻¹ over one saddle at one site, by harmonic transition-state theory. Each takes its method's energies, and r²SCAN+rVV10's quantum vibrations of the atoms that the zero-point terms cover, with those under 50 cm⁻¹ raised to that. The spread is that of the methods with dispersion. It isn't the whole error, since tunnelling, other paths, anharmonic motion and the other atoms' entropy are left out. None is given where a barrier is too low for the theory, or from a molecule that the method binds by under 3kT. They haven't been checked against measurements, and aren't rates of growth or etching.", "tables": [{"of": "From the gas over the saddle. It's for a free site and an ideal gas at 1 Torr, and holds while adsorbed molecules mostly desorb again. None is given where they would mostly fill the site. The products lie above this saddle, so the whole step can be far slower.", "rates": [{"celsius": 25, "log10_per_second": {"r²SCAN+rVV10": -28.6, "rev-vdW-DF2": -28.7, "RPBE": -32.8}, "spread_in_decades": 0.1}, {"celsius": 250, "log10_per_second": {"r²SCAN+rVV10": -15.1, "rev-vdW-DF2": -15.1, "RPBE": -17.4}, "spread_in_decades": 0.0}, {"celsius": 600, "log10_per_second": {"r²SCAN+rVV10": -7.8, "rev-vdW-DF2": -7.8, "RPBE": -9.2}, "spread_in_decades": 0.0}]}, {"of": "From the path's start over the saddle. The molecule can desorb instead, so this doesn't rank gases by how readily they react. The products lie above this saddle, so the whole step can be far slower.", "rates": [{"celsius": 25, "log10_per_second": {"r²SCAN+rVV10": -28.4, "rev-vdW-DF2": -27.6, "RPBE": -25.6}, "spread_in_decades": 0.8}, {"celsius": 250, "log10_per_second": {"r²SCAN+rVV10": -10.6, "rev-vdW-DF2": -10.2, "RPBE": -9.1}, "spread_in_decades": 0.4}, {"celsius": 600, "log10_per_second": {"r²SCAN+rVV10": -1.2, "rev-vdW-DF2": -1.0, "RPBE": null}, "spread_in_decades": 0.2}]}, {"of": "Backwards from the path's end over the saddle. The molecule can desorb instead, so this doesn't rank gases by how readily they react.", "rates": [{"celsius": 25, "log10_per_second": {"r²SCAN+rVV10": 4.6, "rev-vdW-DF2": 4.2, "RPBE": -2.8}, "spread_in_decades": 0.4}, {"celsius": 250, "log10_per_second": {"r²SCAN+rVV10": 7.9, "rev-vdW-DF2": 7.6, "RPBE": null}, "spread_in_decades": 0.3}, {"celsius": 600, "log10_per_second": {"r²SCAN+rVV10": 9.6, "rev-vdW-DF2": 9.4, "RPBE": null}, "spread_in_decades": 0.2}]}]}, "notes": ["Where two minima follow each other on the path, the saddle between them wasn't located. They can differ in conformation or in bonding."], "states": {"about": "All of these are r²SCAN+rVV10's, unless a key names another method. An atom's number is its place in the cell, and a bonded neighbour is any atom within about 1.3 times the sum of the covalent radii, which at a saddle can be a mere contact. Energies count from the surface before the step, with any arriving gas far away. An imaginary wavenumber is from DFT's curvature along a direction that the optimiser's model gave, so its size is a lower limit. Stiff vibrations are the harmonic ones above 1300 cm⁻¹, of the atoms around the reacting bonds alone. Where a molecule has no bound empty level, its LUMO is a state of its box. A d band's centre is taken from 10 eV below the Fermi level to 5 eV above. The dipole is the whole cell's, and is positive where its positive end is on top.", "in_order": [{"state": "the surface before the step", "is": "a minimum", "lengths_Å": {"O93–Ti79": 2.13, "O93–Ti82": 2.13, "O93–Ti83": 2.13}, "stiff_vibrations_per_cm": [3810], "bonded_neighbours_Å": {"Ti73": "O99 1.97, O98 1.97, O85 2.13, N70 2.03, N72 2.12, N61 2.12", "Ti79": "O91 1.97, O90 1.97, O93 2.13, N64 2.03, N66 2.12, N67 2.12", "Ti82": "O98 1.97, O92 1.97, O93 2.13, N69 2.03, N70 2.12, N66 2.12", "Ti83": "O99 1.97, O95 1.97, O93 2.13, N71 2.04, N70 2.12, N67 2.12", "O93": "H94 0.96, Ti83 2.13, Ti82 2.13, Ti79 2.13"}, "bader_charges_e": {"Ti73": 1.99, "Ti79": 1.99, "Ti82": 1.99, "Ti83": 1.99, "O93": -1.31}, "work_function_eV": 3.53, "d_band_centres_from_the_fermi_level_eV": {"Ti73": 0.62, "Ti79": 0.62, "Ti82": 0.62, "Ti83": 0.62}, "dipole_e_Å": 1.23}, {"state": "the arriving gas", "is": "a molecule of HCl", "lengths_Å": {"Cl113–H114": 1.28}, "stiff_vibrations_per_cm": [2974], "bonded_neighbours_Å": {"Cl113": "H114 1.28", "H114": "Cl113 1.28"}, "bader_charges_e": {"Cl113": -0.29, "H114": 0.29}, "homo_lumo_gap_eV": {"r²SCAN+rVV10": 7.77}}, {"state": "the path's start", "is": "a minimum", "energy_eV": -0.58, "lengths_Å": {"Ti73–Cl113": 5.35, "O93–H114": 2.82, "Cl113–H114": 1.4, "O93–Ti79": 2.12, "O93–Ti82": 2.12, "O93–Ti83": 2.12}, "stiff_vibrations_per_cm": [1454, 3517], "bonded_neighbours_Å": {"Ti73": "O99 1.96, O98 1.97, O85 2.13, N70 2.04, N61 2.12, N72 2.13", "Ti79": "O91 1.96, O90 1.96, O93 2.12, N64 2.04, N66 2.12, N67 2.13", "Ti82": "O92 1.96, O98 1.96, O93 2.12, N69 2.05, N66 2.12, N70 2.13", "Ti83": "O99 1.97, O95 2.03, O93 2.12, N71 2.04, N70 2.09, N67 2.11", "O93": "H94 0.98, Ti79 2.12, Ti83 2.12, Ti82 2.12", "Cl113": "H114 1.40", "H114": "Cl113 1.40"}, "bader_charges_e": {"Ti73": 2.0, "Ti79": 2.01, "Ti82": 2.01, "Ti83": 1.97, "O93": -1.33, "Cl113": -0.54, "H114": 0.47, "sum over the atoms from the gas": -0.07}, "work_function_eV": 4.52, "dipole_e_Å": 0.72}, {"state": "intermediate 1", "is": "a minimum", "energy_eV": -0.58, "lengths_Å": {"Ti73–Cl113": 4.15, "O93–H114": 2.82, "Cl113–H114": 1.4, "O93–Ti79": 2.12, "O93–Ti82": 2.12, "O93–Ti83": 2.12}}, {"state": "the saddle", "is": "a saddle", "energy_eV": 1.72, "lengths_Å": {"Ti73–Cl113": 2.41, "O93–H114": 0.98, "Cl113–H114": 2.75, "O93–Ti79": 2.59, "O93–Ti82": 2.33, "O93–Ti83": 2.75}, "angles_deg": {"H114–Cl113–Ti73": 71, "Cl113–H114–O93": 153, "Ti79–O93–H114": 157, "Ti82–O93–H114": 113, "Ti83–O93–H114": 90}, "imaginary_wavenumber_per_cm": 89, "stiff_vibrations_per_cm": [1627, 3522, 3622], "bonded_neighbours_Å": {"Ti73": "O98 1.82, O99 1.83, O85 1.99, Cl113 2.41, N70 2.55, N61 2.61, N72 2.62", "Ti79": "O91 1.94, O90 1.95, N64 1.97, N67 2.12, N66 2.13", "Ti82": "O98 1.98, O92 1.99, O93 2.33, N69 2.00, N66 2.08, N70 2.09", "Ti83": "N71 1.96, N67 2.07, N70 2.09, O99 1.97, O95 1.97", "O93": "H94 0.98, H114 0.98, Ti82 2.33", "Cl113": "Ti73 2.41", "H114": "O93 0.98"}, "bader_charges_e": {"Ti73": 2.12, "Ti79": 1.91, "Ti82": 1.91, "Ti83": 1.89, "O93": -1.28, "Cl113": -0.66, "H114": 0.64}, "work_function_eV": 4.21, "dipole_e_Å": 0.88, "other_bonds_since_the_reactants": "N61–Ti73, N70–Ti73 and N72–Ti73 parted"}, {"state": "the path's end", "is": "a minimum", "energy_eV": 1.27, "lengths_Å": {"Ti73–Cl113": 2.23, "O93–H114": 0.97, "Cl113–H114": 4.22, "O93–Ti79": 2.34, "O93–Ti82": 2.56, "O93–Ti83": 2.67}, "stiff_vibrations_per_cm": [1587, 3581, 3681], "bonded_neighbours_Å": {"Ti73": "O98 1.79, O99 1.79, O85 1.97, Cl113 2.23", "Ti79": "O91 1.96, O90 1.97, O93 2.34, N64 1.98, N67 2.12, N66 2.12", "Ti82": "N69 1.96, N70 2.06, N66 2.10, O92 2.00, O98 2.03", "Ti83": "N71 1.95, N70 2.06, N67 2.09, O95 1.99, O99 2.03", "O93": "H114 0.97, H94 0.98, Ti79 2.34", "Cl113": "Ti73 2.23", "H114": "O93 0.97"}, "bader_charges_e": {"Ti73": 2.14, "Ti79": 1.91, "Ti82": 1.88, "Ti83": 1.88, "O93": -1.28, "Cl113": -0.63, "H114": 0.64}, "work_function_eV": 3.67, "dipole_e_Å": 1.16, "other_bonds_since_the_reactants": "N61–Ti73, N70–Ti73 and N72–Ti73 parted"}, {"state": "the surface after the step", "is": "a minimum", "lengths_Å": {"Ti73–Cl113": 2.22}, "bonded_neighbours_Å": {"Ti73": "O98 1.79, O99 1.79, O85 1.99, Cl113 2.22", "Ti79": "O91 1.94, O90 1.94, N64 2.03, N67 2.14, N66 2.14", "Ti82": "O92 2.00, O98 2.04, N69 2.03, N70 2.07, N66 2.09", "Ti83": "O95 2.00, O99 2.04, N71 2.03, N70 2.07, N67 2.10", "Cl113": "Ti73 2.22"}, "bader_charges_e": {"Ti73": 2.15, "Ti79": 1.77, "Ti82": 1.72, "Ti83": 1.72, "Cl113": -0.59}, "work_function_eV": 4.24, "dipole_e_Å": 0.86, "other_bonds_since_the_reactants": "N61–Ti73, N70–Ti73 and N72–Ti73 parted"}, {"state": "the leaving gas", "is": "a molecule of H₂O", "lengths_Å": {"O93–H114": 0.96}, "stiff_vibrations_per_cm": [1641, 3812, 3912], "bonded_neighbours_Å": {"O93": "H114 0.96, H94 0.96", "H114": "O93 0.96"}, "bader_charges_e": {"O93": -1.13, "H114": 0.57}, "homo_lumo_gap_eV": {"r²SCAN+rVV10": 7.22}}]}, "structures": {"about": "Positions in Å of the reacting groups and the atoms that hold them, with the vacuum along +z. The minima and saddles are r²SCAN+rVV10's. The slab is periodic in its plane, so two bonded atoms may be printed a cell apart.", "the path's start": "N61 6.90 8.95 13.07; N64 -0.87 7.47 13.07; N66 1.73 5.98 13.07; N67 1.73 8.95 13.06; N69 4.32 4.47 13.07; N70 4.30 7.46 13.06; N71 4.32 10.47 13.06; N72 6.90 5.98 13.07; Ti73 5.95 7.47 14.25; Ti79 0.79 7.46 14.26; Ti82 3.48 5.91 14.27; Ti83 3.49 9.00 14.21; O85 7.76 7.47 15.38; O90 0.00 5.97 15.26; O91 0.00 8.96 15.26; O92 2.59 4.47 15.26; O93 2.58 7.48 15.38; H94 2.58 7.66 16.34; O95 2.58 10.45 15.30; O98 5.18 5.97 15.26; O99 5.17 8.96 15.25; Cl113 2.53 9.37 17.89; H114 2.56 10.00 16.64", "the saddle": "N61 6.89 8.93 13.12; N64 -0.87 7.47 13.05; N66 1.72 6.00 13.06; N67 1.72 8.94 13.05; N69 4.31 4.47 13.05; N70 4.32 7.47 13.12; N71 4.31 10.46 13.04; N72 6.90 6.00 13.11; Ti73 5.96 7.47 15.07; Ti79 0.72 7.48 14.22; Ti82 3.47 5.88 14.18; Ti83 3.47 9.08 14.15; O85 7.92 7.47 15.42; O90 0.04 5.99 15.28; O91 0.01 8.96 15.26; O92 2.58 4.47 15.27; O93 2.64 7.17 15.93; H94 2.11 6.50 16.40; O95 2.59 10.45 15.25; O98 5.11 5.87 15.29; O99 5.07 9.05 15.29; Cl113 5.93 7.47 17.48; H114 3.34 7.45 16.56", "the path's end": "N61 6.92 8.98 13.05; N64 -0.89 7.47 13.04; N66 1.73 6.00 13.07; N67 1.73 8.94 13.07; N69 4.32 4.48 13.07; N70 4.26 7.47 13.03; N71 4.32 10.45 13.06; N72 6.92 5.96 13.05; Ti73 5.97 7.47 15.97; Ti79 0.71 7.47 14.21; Ti82 3.53 5.91 14.16; Ti83 3.53 9.03 14.15; O85 7.91 7.47 15.57; O90 -0.01 5.98 15.28; O91 -0.01 8.95 15.28; O92 2.59 4.54 15.28; O93 2.34 7.39 15.88; H94 2.07 6.59 16.37; O95 2.60 10.39 15.28; O98 5.13 5.99 15.40; O99 5.12 8.94 15.40; Cl113 5.97 7.47 18.20; H114 2.19 8.16 16.45"}, "notes_on_the_results": {"doubts": ["Another proposed path, which might be lower, came to nothing in DFT. It reacted in another way first.", "On this path Ti73 moves by 1.7 Å and parts from N70, N72 and N61, so the values include pulling it from its site. The molecule may split more easily in another way.", "The single point of the saddle has a force of 0.13 eV/Å, where the run that made its structure had 0.02."]}, "run_times": ["search for the step's paths with the learned potential PET-MAD and D3(BJ), 2 runs (114 atoms): 1,934 to 2,288 s each on 16 vCPUs (Intel Xeon).", "starts for a second search with the learned potential PET-MAD and D3(BJ) (114 atoms): 170 s on 8 vCPUs (Intel Xeon).", "searches for saddles and their ends with a learned potential, and not DFT (114 atoms): 24 s on one shared H100.", "single points on a second search's paths with the learned potential PET-MAD and D3(BJ) (114 atoms): 47 s on 4 vCPUs (AMD EPYC).", "r²SCAN+rVV10 relaxation, with the learned potential PET-MAD choosing the steps, 6 runs (111 to 114 atoms): 137 to 419 s each on 16 vCPUs (AMD EPYC, Intel Xeon, Intel Xeon 6975P-C).", "r²SCAN+rVV10 single point, with a search for lower electronic states, 10 runs (111 to 114 atoms): 552 to 1,823 s each on 16 vCPUs (AMD EPYC, AMD EPYC 9755, Intel Xeon).", "r²SCAN+rVV10 relaxation of a molecule in the DFT code, with the learned potential PET-MAD choosing the steps, 2 runs (2 to 3 atoms): 11 to 32 s each on 8 vCPUs (AMD EPYC).", "r²SCAN+rVV10 single point of a molecule in the DFT code, with a search for lower electronic states, 2 runs (2 to 3 atoms): 15 to 17 s each on 8 vCPUs (AMD EPYC).", "r²SCAN+rVV10 search for saddles and their ends in the DFT code, with the learned potential PET-MAD choosing the steps (114 atoms): 10,329 s on 16 vCPUs (AMD EPYC).", "search for the lowest product with the learned potential PET-MAD and D3(BJ) (114 atoms): 307 s on 16 vCPUs (AMD EPYC).", "first guesses at the step's saddles with the learned potential PET-MAD and D3(BJ) (114 atoms): 243 s on 16 vCPUs (AMD EPYC).", "relaxations with a learned potential, and not DFT (111 atoms): 20 s on one shared H100.", "checks of the proposed structures with the learned potential PET-MAD and D3(BJ) (114 atoms): 39 s on 8 vCPUs (AMD EPYC).", "relaxations with the learned potential PET-MAD and D3(BJ) (111 atoms): 49 s on 8 vCPUs (AMD EPYC).", "rev-vdW-DF2 single point, with a search for lower electronic states, 2 runs (111 to 112 atoms): 254 to 417 s each on 16 vCPUs (AMD EPYC).", "RPBE single point, with a search for lower electronic states, 2 runs (111 to 112 atoms): 282 to 351 s each on 16 vCPUs (AMD EPYC).", "rev-vdW-DF2 single point of a molecule in the DFT code, with a search for lower electronic states, 2 runs (2 to 3 atoms): 11 to 12 s each on 8 vCPUs (AMD EPYC).", "RPBE single point of a molecule in the DFT code, with a search for lower electronic states, 2 runs (2 to 3 atoms): 6 to 12 s each on 8 vCPUs (AMD EPYC).", "rev-vdW-DF2 single points on 4 structures in the DFT code, with a search for lower electronic states (114 atoms): 1,253 s on 16 vCPUs (AMD EPYC).", "RPBE single points on 4 structures in the DFT code, with a search for lower electronic states (114 atoms): 3,951 s on 16 vCPUs (Intel Xeon Platinum 8259CL).", "r²SCAN+rVV10 force constants by finite differences in the DFT code, 5 runs (111 to 114 atoms): 600 to 3,250 s each on 16 vCPUs (AMD EPYC, Intel Xeon).", "r²SCAN+rVV10 force constants by finite differences in the DFT code, 2 runs (2 to 3 atoms): 27 to 46 s each on 8 vCPUs (AMD EPYC)."]}